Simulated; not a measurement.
{"reaction": "Pt(dmamp)2 → Pt(dmamp) + dmamp", "what": "Loss of dmamp from bis(1-dimethylamino-2-methyl-2-propoxo)platinum as a radical, in the gas", "ligands": {"dmamp": "1-dimethylamino-2-methyl-2-propoxo"}, "about": "Each species is calculated as one uncharged molecule in vacuum, in its lowest form found, whatever its form in a real solid, liquid or vapour. Molecules are chosen to fill series, and some have never been made.", "series": ["Loss of dmamp from M(dmamp)2 as a radical, in the gas", "Loss of X from PtX2 as a radical, in the gas"], "method": {"program": "The DFT code, in Gaussian basis sets, with all electrons and scalar relativity (X2C).", "structures": "Shapes, conformers and spins were searched with the learned potential OrbMol-v2. The lowest few of each spin were then relaxed in PBE0-D3(BJ), which also gave the harmonic vibrations. That used x2c-TZVPPall on C and H, and the energies' basis on other atoms.", "energies": "Single points on those structures, each with a search for lower electronic states, in x2c-TZVPPall (quadruple zeta from K on) with added diffuse functions, and with no counterpoise correction. Open shells are unrestricted, and so is a singlet where that lowers it. Each species has the spin that is lowest in ωB97M-V, which is the main method. ωB97M(2) is a double hybrid. Its second-order term can fail badly for a partly filled d shell, above all in the first row.", "thermal_terms": "An ideal gas at 1 bar, of rigid rotors with PBE0-D3(BJ)'s unscaled harmonic vibrations. The entropy of modes under about 100 cm⁻¹ is damped by Grimme's formula. Only one conformer counts, so entropies and free energies of floppy molecules are rough. All the methods share these terms, and the spin–orbit shift.", "charges_and_bond_orders": "Intrinsic charges and spin populations come from the DFT code's own form of intrinsic atomic orbitals, and bond orders are Wiberg–Mayer indices in similar orbitals.", "spin_orbit_coupling": "Its shift is that of self-consistent two-component PBE0, in a triple-zeta basis with spin–orbit core potentials on heavy atoms. A light degenerate radical has its first-order lowering instead, and a free F, Cl or Br atom has its hydride's shift plus that lowering (an atom's from the DFT code's built-in PBE atom)."}, "check_against_measurements": "This reaction counts as unchecked, as the check had too few cases like it. On 30 measured transition metals' bond enthalpies (nearly all to F, Cl or methyl, and none of them to Zr or Hf), ωB97M-V is off by a mean of 18 kJ/mol (4.8%), and passes the marks that were set beforehand.", "check_of_the_search": "Of 139 random reactions that were searched again, with 2.5 times the effort and other random starts, 0 of 263 species and 2 of 32 saddles came out over 4 kJ/mol lower. The largest fall in a barrier was 41 kJ/mol (13%). The reaction enthalpies moved by a mean of 0.1 kJ/mol (0.04%). That leaves out 1 whose repeat hadn't ended.", "doubts": ["Some of these results are doubtful; see the notes after them."], "products_less_reactants": {"enthalpy_at_298_K_kJ_per_mol": {"ωB97M-V": 520.4, "PBE0-D3(BJ)": 496.5, "r²SCAN-D4": 488.5, "ωB97M(2)": 556.1}, "agreement": "The 4 values agree on its sign. They span 68 kJ/mol, or 13% of ωB97M-V's.", "its_parts_kJ_per_mol": {"ωB97M-V electronic energy": 538.2, "spin–orbit shift": -3.1, "PBE0-D3(BJ) zero-point energy": -19.2, "heating to 298 K": 4.6}, "PBE0-D3(BJ)_entropy_at_298_K_J_per_mol_K": 264, "ωB97M-V_Gibbs_energy_at_1_bar_kJ_per_mol": {"298 K": 442, "500 K": 387, "700 K": 334}, "D3(BJ)_dispersion's_part_of_PBE0's_value_kJ_per_mol": 32.2}, "the_broken_bond_in_PBE0-D3(BJ)": {"ligand": "dmamp", "binds": "by 2 of its 2 possible donor atoms", "distances_Å": {"Pt–O": 2.0, "Pt–N": 2.045}, "sum_of_those_bonds'_orders": 0.91, "ligand's_intrinsic_charge_e": -0.34, "ligand's_Bader_charge_e": -0.39, "electronic_energy_to_part_the_unrelaxed_fragments_kJ_per_mol": 567, "their_relaxation_afterwards_kJ_per_mol": {"the rest": -12, "the ligand": -40}}, "ceilings_on_the_rate": {"method": "A rough ceiling, as no path was searched: the equilibrium constant, times the rate at which the two products would rejoin if every collision of hard spheres 5 Å across did so, and at most kT/h. A barrier to rejoining, a change of spin or the need to line up makes the real rate lower, perhaps by powers of ten. It's the forward rate alone, in the high-pressure limit, so a small molecule at a reactor's pressure can be far slower, and a surface far faster. The rates aren't checked against measurements, and an error of 10 kJ/mol changes one 8-fold at 300 °C. The methods share their entropies, whose error can be tenfold too, and isn't in the spread.", "200 °C": {"log10_of_the_rate_per_s": {"ωB97M-V": -33.9, "PBE0-D3(BJ)": -31.3, "r²SCAN-D4": -30.4, "ωB97M(2)": -37.9}, "spread_across_methods_in_powers_of_ten": 7.5, "in_ωB97M-V": {"set_by": "the products' parting", "ΔH_kJ_per_mol": 520, "log10_of_the_prefactor_of_exp(−ΔH/RT)_per_s": 23.4}}, "300 °C": {"log10_of_the_rate_per_s": {"ωB97M-V": -23.9, "PBE0-D3(BJ)": -21.7, "r²SCAN-D4": -21.0, "ωB97M(2)": -27.2}, "spread_across_methods_in_powers_of_ten": 6.2, "in_ωB97M-V": {"set_by": "the products' parting", "ΔH_kJ_per_mol": 519, "log10_of_the_prefactor_of_exp(−ΔH/RT)_per_s": 23.4}}, "400 °C": {"log10_of_the_rate_per_s": {"ωB97M-V": -16.9, "PBE0-D3(BJ)": -15.0, "r²SCAN-D4": -14.4, "ωB97M(2)": -19.7}, "spread_across_methods_in_powers_of_ten": 5.2, "in_ωB97M-V": {"set_by": "the products' parting", "ΔH_kJ_per_mol": 518, "log10_of_the_prefactor_of_exp(−ΔH/RT)_per_s": 23.3}}}, "species": [{"species": "Pt(dmamp)2", "name": "bis(1-dimethylamino-2-methyl-2-propoxo)platinum", "formula": "C12H28N2O2Pt", "spin": "singlet", "spins_tried": ["singlet", "triplet"], "starts_relaxed": {"by the learned potential": 38, "by DFT, until clearly higher": 4}, "in_PBE0-D3(BJ)": {"bonds_to_the_centre": [{"ligand": "dmamp", "count": 2, "binds": "by 2 of its 2 possible donor atoms", "distances_Å": {"Pt–O": 2.0, "Pt–N": 2.045}, "sum_of_those_bonds'_orders": 0.91, "ligand's_intrinsic_charge_e": -0.34}], "angles_degrees": {"N–Pt–N": [180], "N–Pt–O": [85, 95], "O–Pt–O": [178]}, "centre's_charge_e": {"intrinsic": 0.68, "Bader": 0.78}, "dipole_moment_D": 0.32, "highest_filled_level_eV": -4.79, "orbital_gap_eV": 4.54, "zero_point_energy_kJ_per_mol": 1058.0, "entropy_at_298_K_J_per_mol_K": 592, "strongest_harmonic_infrared_bands_[cm⁻¹,km/mol]": [[969, 117], [1234, 128], [3023, 211], [3046, 150], [3124, 140]], "atoms_Å": "Pt 0.000 0.000 0.000; O 1.745 0.966 -0.139; C 2.018 1.278 -1.470; C 3.032 2.416 -1.504; C 2.607 0.067 -2.200; C 0.717 1.786 -2.107; N -0.444 0.910 -1.777; C -0.691 -0.094 -2.825; C -1.669 1.710 -1.624; H 2.639 3.285 -0.974; H 3.944 2.094 -1.000; H 3.288 2.709 -2.526; H 3.589 -0.154 -1.778; H 1.983 -0.814 -2.040; H 2.724 0.237 -3.274; H 0.507 2.760 -1.662; H 0.782 1.910 -3.193; H -0.989 0.407 -3.753; H 0.206 -0.676 -3.004; H -1.486 -0.755 -2.483; H -2.479 1.045 -1.326; H -1.518 2.454 -0.846; H -1.916 2.208 -2.569; O -1.777 -0.900 0.181; C -1.667 -2.023 0.999; C -1.120 -3.216 0.208; C -3.051 -2.376 1.531; C -0.783 -1.644 2.196; N 0.447 -0.916 1.773; C 0.816 0.101 2.770; C 1.596 -1.822 1.612; H -1.860 -3.510 -0.539; H -0.909 -4.082 0.842; H -0.215 -2.933 -0.330; H -3.031 -3.253 2.183; H -3.711 -2.587 0.689; H -3.467 -1.532 2.084; H -1.360 -0.950 2.807; H -0.503 -2.501 2.819; H 1.680 0.650 2.399; H 1.053 -0.376 3.728; H -0.014 0.793 2.901; H 1.863 -2.257 2.583; H 1.349 -2.619 0.919; H 2.431 -1.248 1.216"}}, {"species": "Pt(dmamp)", "name": "(1-dimethylamino-2-methyl-2-propoxo)platinum", "formula": "C6H14NOPt", "spin": "doublet", "⟨S²⟩_in_ωB97M-V": 0.759, "spins_tried": ["doublet", "quartet"], "starts_relaxed": {"by the learned potential": 30, "by DFT, until clearly higher": 2}, "in_PBE0-D3(BJ)": {"bonds_to_the_centre": [{"ligand": "dmamp", "count": 1, "binds": "by 2 of its 2 possible donor atoms", "distances_Å": {"Pt–O": 1.97, "Pt–N": 2.202}, "sum_of_those_bonds'_orders": 1.13, "ligand's_intrinsic_charge_e": -0.29}], "angles_degrees": {"N–Pt–O": [86]}, "centre's_charge_e": {"intrinsic": 0.29, "Bader": 0.29}, "centre's_intrinsic_spin_population": 0.73, "dipole_moment_D": 4.7, "highest_filled_level_eV": -4.99, "orbital_gap_eV": 2.95, "zero_point_energy_kJ_per_mol": 524.6, "entropy_at_298_K_J_per_mol_K": 445, "strongest_harmonic_infrared_bands_[cm⁻¹,km/mol]": [[956, 44], [1231, 44], [3001, 119], [3025, 42], [3127, 72]], "atoms_Å": "Pt 0.000 0.000 0.000; O -0.977 -0.096 1.708; C -0.748 1.069 2.443; C -1.870 1.182 3.470; C 0.595 0.995 3.171; C -0.867 2.287 1.506; N -0.053 2.185 0.274; C 1.273 2.778 0.444; C -0.732 2.849 -0.838; H -2.839 1.214 2.970; H -1.758 2.075 4.089; H -1.850 0.306 4.118; H 0.546 0.203 3.918; H 1.391 0.728 2.474; H 0.848 1.932 3.675; H -0.627 3.222 2.026; H -1.909 2.330 1.189; H 1.186 3.853 0.653; H 1.799 2.300 1.264; H 1.851 2.641 -0.469; H -1.693 2.370 -1.014; H -0.124 2.761 -1.738; H -0.888 3.914 -0.619"}}, {"species": "dmamp", "name": "1-dimethylamino-2-methyl-2-propoxyl radical", "formula": "C6H14NO", "smiles": "CN(C)CC(C)(C)[O]", "spin": "doublet", "⟨S²⟩_in_ωB97M-V": 0.758}], "notes_on_the_results": {"doubts": ["The reaction energy by ωB97M(2) lies 36 kJ/mol outside the range of ωB97M-V, PBE0-D3(BJ) and r²SCAN-D4. Either side may be wrong, as where one determinant describes a species badly."]}, "run_times": ["search over shapes, conformers and spins, with the learned potential OrbMol-v2, 3 runs (22 to 45 atoms): 70 to 535 s each on 4 vCPUs (AMD EPYC).", "PBE0-D3(BJ) relaxations and vibrations, in the DFT code (45 atoms): 1,017 s on 32 vCPUs (AMD EPYC).", "single points in four functionals, with PBE0's charges and bond orders, in the DFT code (45 atoms): 322 s on 32 vCPUs (AMD EPYC).", "PBE0-D3(BJ) relaxations and vibrations, in the DFT code, 2 runs (22 to 23 atoms): 129 to 1,206 s each on 8 vCPUs (AMD EPYC).", "single points in four functionals, with PBE0's charges and bond orders, in the DFT code, 2 runs (22 to 23 atoms): 93 to 793 s each on 8 vCPUs (AMD EPYC).", "PBE0 single points without and with spin–orbit coupling, in the DFT code (45 atoms): 62 s on 16 vCPUs (AMD EPYC).", "PBE0 single points without and with spin–orbit coupling, in the DFT code, 2 runs (22 to 23 atoms): 184 to 229 s each on 8 vCPUs (AMD EPYC, Intel Xeon).", "PBE0-D3(BJ) single points of the two unrelaxed fragments, in the DFT code (23 atoms): 39 s on 16 vCPUs (AMD EPYC)."]}